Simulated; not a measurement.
{"formula": "Hf4AuPN2", "space_group": "P-6m2", "property": "Mössbauer parameters", "of": {"nucleus": "197Au"}, "method": {"name": "r²SCAN", "program": "dft", "known_error": "Those of linear gold(I) were 11 to 38% too small, and those of square-planar gold(III) up to 1.9 mm/s off, most of all where the measured one is near zero."}, "notes": ["Spin–orbit coupling is left out, which can move the gradients at and beside Hf and Au. In our tests it moved some heavy elements' by next to nothing, and Bi's in Bi₂Se₃ by over half.", "The line was fitted to shifts from −1.47 to +2.45 mm/s, so one outside that range may be further off."], "values": {"sites": {"Au": {"isomer_shift_mm_per_s": null, "quadrupole_splitting_mm_per_s": -6.08, "Vzz_1e21_V_per_m2": -57.3, "asymmetry": 0, "Vzz_axis": "along c"}}}, "structure": {"cell": {"a": 3.307, "c": 12.849}, "sites": [["Hf", "2g", 0, 0, 0.3629], ["Hf", "2h", "1/3", "2/3", 0.1707], ["Au", "1a", 0, 0, 0], ["P", "1d", "1/3", "2/3", 0.5], ["N", "2i", "2/3", "1/3", 0.2639]], "relaxed_in": "r²SCAN", "starting_structure": "a calculated one from the Open Quantum Materials Database"}, "ground_state": {"method": "r²SCAN", "program": "dft", "energy_above_hull_meV_per_atom": 111, "magnetic_order": "none"}, "notes_on_the_results": {"notes": ["The parameters are for atoms at rest. Velocities are for the γ ray of 77.3 keV. The splitting has the sign of eQVzz, for the ground level's tabulated quadrupole moment Q of +547 mb (Stone, IAEA, INDC(NDS)-0833, 2021).", "At Au the isomer shift comes out as +5.53 mm/s.", "By Löwdin's projections in the DFT code, Au's d orbitals hold 9.52 electrons, and dxy + dx²−y² − (dxz + dyz)/2 − dz² is +0.09, with z along the axis of Vzz. These counts move charge from anions to cations, so they compare only between sites with like neighbours, and to about 0.03 electron. A positive imbalance makes Vzz more positive, but uneven p orbitals, which aren't counted, often outweigh it.", "The isomer shift is against a source in Pt, from the density at the nucleus by a straight line that is fitted to the measured shifts of 12 sites. It misses those by nearly a fifth of their range, so the shift isn't given as a value."]}, "run_times": {"this_property": ["r²SCAN single point with electric field gradients (8 atoms, 4,375 k-points): 2.7 min on 4 vCPUs (Intel Xeon).", "r²SCAN single point with electric field gradients on a coarser k-mesh as a check (8 atoms, 1,805 k-points): 77 s on 4 vCPUs (Intel Xeon).", "r²SCAN single point (8 atoms, 900 k-points): 41 s on 4 vCPUs (AMD EPYC).", "Together these used 19 vCPU-minutes."]}}